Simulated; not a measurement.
{"formula": "YAuZn2Al", "space_group": "Imm2", "property": "relaxed structure and formation energy", "method": {"name": "r²SCAN", "program": "our DFT code", "known_error": "On alloys and other crystals with few anions or none in our tests, it missed measured formation enthalpies by 0.05 eV per atom and volumes by 1.5% on average. Its competing phases and elements may have used any of our builds. Put on one zero, their energies agreed within 0.13 meV per atom in nine of ten, but about one magnetic run in fifty ended in another state."}, "notes": ["A learned potential took the relaxation's first steps, and DFT finished it. No distortion of lower symmetry was looked for, except any that an order of spins or orbitals brings, so the crystal may be unstable against one.", "The values with spin–orbit coupling rest on a further run, with no atom moved. All the others leave it out. In our tests on six compounds, our DFT code and VASP differed by 0.01 eV per atom on average in the coupling's effect on the formation energy.", "The hull is built from a list of measured and predicted phases of these elements, in the same method. Most of those were relaxed by a learned potential and then loosely by DFT, which in a few left the potential's cell as it was.", "In our tests the cohesive energies of 22 transition metals missed by 0.4 eV per atom on average, and a compound carries its elements' errors in proportion.", "The states at the Fermi level are averaged over about 0.1 eV.", "A label such as Zn1 counts that element's sites, in the structure's order.", "The formation energy is relative to hcp Y (ferromagnetic in r²SCAN, unlike the real metal; the moments lower that metal by about 40 meV per Y atom), fcc Au, hcp Zn and fcc Al.", "Our list of phases has no other structure of this formula, so none was compared."], "values": {"formation_energy_eV_per_atom": -0.554, "energy_above_hull_meV_per_atom": 39, "cohesive_energy_eV_per_atom": 3.37, "band_gap_eV": 0.0, "states_at_fermi_level_per_eV_per_atom": 0.44, "unenhanced_sommerfeld_coefficient_mJ_per_K2_per_mol_of_atoms": 1.04, "density_g_per_cm3": 7.87, "volume_Å3_per_atom": 18.72, "magnetic_order": "none", "formation_energy_with_spin_orbit_eV_per_atom": -0.573, "band_gap_with_spin_orbit_eV": 0.0, "states_at_fermi_level_with_spin_orbit_per_eV_per_atom": 0.44, "dimensions_of_bonding": 3, "is_polar": true, "nearest_neighbours_Å": {"Zn–Zn": 2.5, "Au–Zn": 2.51, "Zn–Al": 2.55, "Y–Zn": 3.14}, "neighbours": {"Y": "8 Zn (4 at 3.14, 2 at 3.35 and 2 at 3.58 Å), 4 Au at 3.17 Å and 4 Al (2 at 3.43 and 2 at 3.51 Å)", "Au": "3 Zn (1 at 2.51 and 2 at 2.63 Å), 2 Al at 2.57 Å and 4 Y at 3.17 Å", "Zn1": "2 Zn at 2.50 Å, 1 Au at 2.51 Å, 2 Al at 2.55 Å and 4 Y at 3.14 Å", "Zn2": "2 Zn at 2.50 Å, 2 Au at 2.63 Å, 4 Al at 2.89 Å and 4 Y (2 at 3.35 and 2 at 3.58 Å)", "Al": "6 Zn (2 at 2.55 and 4 at 2.89 Å), 2 Au at 2.57 Å and 4 Y (2 at 3.43 and 2 at 3.51 Å) [distorted cuboctahedron]"}, "lowest_mixture_of_other_formulas": [{"formula": "Y2Zn17", "space_group": "R-3m", "share_of_atoms": 0.447, "formation_energy_eV_per_atom": -0.283, "structure_is_from": "the Materials Project"}, {"formula": "YAuAl", "space_group": "Pnma", "share_of_atoms": 0.318, "formation_energy_eV_per_atom": -0.885, "structure_is_from": "the Materials Project"}, {"formula": "YAu2Al2", "space_group": "P4/nmm", "share_of_atoms": 0.235, "formation_energy_eV_per_atom": -0.786, "structure_is_by_analogy": true}], "energy_above_that_mixture_meV_per_atom": 39}, "structure": {"cell": {"a": 4.087, "b": 4.087, "c": 11.209}, "sites": [["Y", "2a", 0, 0, 0], ["Au", "2a", 0, 0, 0.3846], ["Zn", "2a", 0, 0, 0.6089], ["Zn", "2b", 0, 0.5, 0.2373], ["Al", "2b", 0, 0.5, 0.7454]], "relaxed_in": "r²SCAN", "before_relaxation": {"source": "a calculated one from the Alexandria database", "space_group": "Imm2", "cell": {"a": 3.98, "b": 4.166, "c": 11.581}, "sites": [["Y", "2a", 0, 0, 0], ["Au", "2a", 0, 0, 0.3889], ["Zn", "2a", 0, 0, 0.6093], ["Zn", "2b", 0, 0.5, 0.2449], ["Al", "2b", 0, 0.5, 0.7437]]}}, "notes_on_the_results": {"notes": ["No lower state came from starting with parallel or opposed spins."]}, "run_times": {"relaxation_and_ground_state": ["The learned potential PET-MAD, first guess at the structure, which DFT may not use (5 atoms): 8 s on 4 vCPUs (AMD EPYC).", "Our DFT code, r²SCAN single point, 10 runs: from 7 s (5 atoms, 392 k-points, light settings) to 25 s (10 atoms, 196 k-points, spin-polarised, light settings) on 4 vCPUs (AMD EPYC), summing to 1.9 min.", "Our DFT code, r²SCAN single point, 3 runs (10 atoms, spin-polarised, light settings): from 9 s (216 k-points) to 14 s (240 k-points) on 16 vCPUs (AMD EPYC), summing to 35 s.", "Our DFT code, r²SCAN relaxation (5 atoms, 392 k-points, 8 steps): 24 s on 4 vCPUs (AMD EPYC).", "Our DFT code, r²SCAN relaxation (5 atoms, 864 k-points, 6 steps): 14 s on 16 vCPUs (AMD EPYC).", "Our DFT code, r²SCAN single point with band energies (5 atoms, 480 k-points, bands at 331 k-points): 15 s on 4 vCPUs (AMD EPYC).", "Our DFT code, r²SCAN single point with density of states (5 atoms, 243 k-points, 1,944-point k-mesh for the density of states): 16 s on 4 vCPUs (AMD EPYC).", "Our DFT code, r²SCAN+SOC single point with density of states (5 atoms, 243 k-points, 1,944-point k-mesh for the density of states): 18 s on 16 vCPUs (AMD EPYC).", "Together these used 30 vCPU-minutes."]}}